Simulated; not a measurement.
{"formula": "Ni7Pt", "space_group": "Fm-3m", "property": "electric field gradients and quadrupole couplings", "method": {"name": "r²SCAN", "program": "our DFT code", "known_error": "In our tests on 74 crystals, none a known magnet or with a U, 83 quadrupole couplings lay typically 10% from the measured ones, but small ones can be far off, and in four salts with nearly degenerate d orbitals Fe's Mössbauer splittings were mostly 1.6 to 3 times too large."}, "notes": ["The gradients are for atoms at rest. Vzz is the tensor's principal value of largest size. A coupling is the size of eQVzz/h, for the isotope's tabulated quadrupole moment Q (Stone, IAEA, INDC(NDS)-0833, 2021). A site's number counts its element's sites in the structure's order.", "Spin–orbit coupling is left out, which can move the gradients at and beside Pt. In our tests it moved some heavy elements' by next to nothing, and Bi's in Bi₂Se₃ by over half.", "The gradients are those of the magnetic state, whose order, uneven filling of the orbitals or slight distortion can give a site a gradient or an asymmetry that the structure's symmetry forbids. Where it makes a site's atoms differ, the largest is given. An NQR line leaves out the hyperfine field of that order, which would split it.", "The remaining notes are on the crystal's structure and ground state.", "r²SCAN can give a metal moments that are too large, or that the real one lacks, and can choose the wrong order."], "caution": "Some of these results are doubtful; see the notes after them.", "structure": {"cell": {"a": 7.119}, "sites": [["Ni", "4a", 0, 0, 0], ["Ni", "24d", 0, 0.25, 0.25], ["Pt", "4b", 0.5, 0.5, 0.5]], "relaxed_in": "r²SCAN", "starting_structure": "a calculated one from the Alexandria database"}, "values": {"sites": {"Ni1": {"Vzz_1e21_V_per_m2": 0.0}, "Ni2": {"Vzz_1e21_V_per_m2": -2.24, "asymmetry": 0.85, "Vzz_axis": "along ⟨110⟩ (towards a neighbouring Pt)", "isotope": "61Ni", "quadrupole_coupling_size_MHz": 8.79, "highest_NQR_line_MHz": 4.89}, "Pt": {"Vzz_1e21_V_per_m2": 0.0}}}, "ground_state": {"method": "r²SCAN", "program": "our DFT code", "energy_above_hull_meV_per_atom": 10, "magnetic_order": "ferromagnetic"}, "notes_on_the_results": {"notes": ["By Löwdin's projections, Ni2's d orbitals hold 8.79 electrons, and dxy + dx²−y² − (dxz + dyz)/2 − dz² is +0.01, with z along the axis of Vzz. These counts move charge from anions to cations, so they compare only between sites with like neighbours, and to about 0.03 electron. A positive imbalance makes Vzz more positive, but uneven p orbitals, which aren't counted, often outweigh it.", "The gradient at Ni2 is less sure than the known error says. In our repeats of gradients over 0.3 × 10²¹ V/m² that passed our other checks, our DFT code's and VASP's sizes differed by over a quarter at 17 of 48 sites of Ni and 12 of 44 of Ir, against 4% of all others.", "Where the asymmetry is near 1, Vzz's sign and axis say little."]}, "run_times": {"this_property": ["Our DFT code, r²SCAN single point with electric field gradients (8 atoms, 16×16×16 k-mesh, spin-polarised): 27 s on 16 vCPUs (AMD EPYC).", "Our DFT code, r²SCAN single point with electric field gradients (8 atoms, 13×13×13 k-mesh, spin-polarised): 41 s on 4 vCPUs (AMD EPYC).", "Our DFT code, r²SCAN single point (8 atoms, 1,024 k-points, spin-polarised): 39 s on 4 vCPUs (AMD EPYC).", "Together these used 13 vCPU-minutes."]}}